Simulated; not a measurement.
{"formula": "Sc2Ge2O7", "space_group": "C2/m", "property": "spin–orbit splittings at the band edges", "method": {"name": "r²SCAN with spin–orbit coupling", "program": "dft", "known_error": "In our tests on 11 semiconductors with no atom heavier than tellurium, r²SCAN's split-off energies were typically 5% under the measured ones (in Carrier and Wei, arXiv:cond-mat/0403409), while its gaps are usually too narrow, and its spin splittings have had only one test against measurement (Sakano et al., arXiv:1205.3005)."}, "notes": ["The bands, and so the gap, were made self-consistent with spin–orbit coupling, with no atom moved.", "The crystal has an inversion, which with time reversal keeps every level twofold, so no band's spins are split.", "Coordinates of k are in the reciprocal axes of the conventional cell.", "The remaining notes are on the crystal's structure and ground state.", "The gap in r²SCAN is typically 20 to 30% too narrow, by our tests."], "structure": {"cell": {"a": 6.567, "b": 8.7, "c": 4.921, "beta": 102.69}, "sites": [["Sc", "4g", 0, 0.3094, 0], ["Ge", "4i", 0.2368, 0, 0.4037], ["O", "2c", 0, 0, 0.5], ["O", "4i", 0.4128, 0, 0.7295], ["O", "8j", 0.2382, 0.1669, 0.2045]], "relaxed_in": "r²SCAN", "starting_structure": "a calculated one from the Open Quantum Materials Database"}, "values": {"r²SCAN_gap_without_the_coupling_eV": 5.07, "r²SCAN_gap_with_the_coupling_eV": 5.07, "valence_top_at": "near k = (0.22, 0.01, 0.15)", "conduction_bottom_at": "zone-boundary point k = (0, 1, 0)", "valence_spin_splitting_meV": 0, "valence_spin_splitting_coefficient_α_eV_Å": 0, "conduction_spin_splitting_meV": 0, "conduction_spin_splitting_coefficient_α_eV_Å": 0}, "ground_state": {"method": "r²SCAN", "program": "dft", "energy_above_hull_meV_per_atom": 10, "magnetic_order": "none"}, "notes_on_the_results": {"notes": ["Without the coupling, neither edge is a threefold level that lies clear of the other bands, so no split-off energy is given.", "The remaining notes are on the crystal's structure and ground state.", "The crystal lies 10 meV per atom above another structure of this formula, one from the Materials Project in space group Fd-3m."]}, "run_times": {"this_property": ["r²SCAN+SOC single point with band energies (11 atoms, 80 k-points, with a search for the band edges): 1.8 min on 16 vCPUs (Intel Xeon)."]}}